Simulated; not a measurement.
{"formula": "MgAu5As", "space_group": "P4/mmm", "property": "Bader charges", "method": {"name": "r²SCAN, with Bader's analysis of the density", "program": "our DFT code", "known_error": "In our tests on over 100 crystals, our DFT code's and VASP's mean charges of an element differed by 0.01 e in the median, and by about 0.3 e at most, in perchlorates, where our DFT code's match a calculation with all the electrons."}, "notes": ["Sites are numbered by element in the order of the structure's list, and are given only where an element's atoms differ by 0.05 e or more.", "A Bader charge is not an oxidation state: in a salt it's usually smaller, and in an alloy it also counts how the atoms share the space.", "Our own script averages the atoms' charges, and gives any maximum of the density on a bond between two like atoms of a non-metal or metalloid to those atoms.", "Electrons between the atoms, as in an electride, count as an atom's unless the density has a maximum there.", "The values leave out spin–orbit coupling."], "structure": {"cell": {"a": 4.154, "c": 7.537}, "sites": [["Mg", "1a", 0, 0, 0], ["Au", "1c", 0.5, 0.5, 0], ["Au", "4i", 0, 0.5, 0.2642], ["As", "1d", 0.5, 0.5, 0.5]], "relaxed_in": "r²SCAN", "starting_structure": "a calculated one from the Alexandria database"}, "values": {"mean_charges_e": {"Mg": 1.66, "Au": -0.36, "As": 0.16}, "charges_of_unlike_sites_e": {"Au1": -0.45, "Au2": -0.34}, "mean_basin_volumes_Å3": {"Mg": 5.6, "Au": 21.4, "As": 17.6}}, "ground_state": {"method": "r²SCAN", "program": "our DFT code", "energy_above_hull_meV_per_atom": 115, "magnetic_order": "none"}, "run_times": {"this_property": ["Our DFT code, r²SCAN single point with Bader charges (7 atoms, 648 k-points): 15 s on 4 vCPUs (AMD EPYC)."]}}